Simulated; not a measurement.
{"formula": "La3Ni2Pt13", "space_group": "P6/mmm", "property": "electric field gradients and quadrupole couplings", "method": {"name": "r²SCAN", "program": "our DFT code", "known_error": "These runs use our DFT code's usual PAW data, as the ground state did."}, "notes": ["The gradients are for atoms at rest. Vzz is the tensor's principal value of largest size. A coupling is the size of eQVzz/h, for the isotope's tabulated quadrupole moment Q (Stone, IAEA, INDC(NDS)-0833, 2021). A site's number counts its element's sites in the structure's order.", "Spin–orbit coupling is left out, which can move the gradients at and beside Pt. In our tests it moved some heavy elements' by next to nothing, and Bi's in Bi₂Se₃ by over half.", "The gradients are those of the magnetic state, whose order, uneven filling of the orbitals or slight distortion can give a site a gradient or an asymmetry that the structure's symmetry forbids. Where it makes a site's atoms differ, the largest is given. An NQR line leaves out the hyperfine field of that order, which would split it."], "caution": "Some of these results are doubtful; see the notes after them.", "structure": {"cell": {"a": 5.398, "c": 12.879}, "sites": [["La", "1a", 0, 0, 0], ["La", "2e", 0, 0, 0.3321], ["Ni", "2c", "1/3", "2/3", 0], ["Pt", "3g", 0.5, 0, 0.5], ["Pt", "4h", "1/3", "2/3", 0.3282], ["Pt", "6i", 0.5, 0, 0.1551]], "relaxed_in": "r²SCAN", "starting_structure": "a guess, made by putting other elements into another crystal's structure, and relaxing or resizing it with learned potentials"}, "values": {"sites": {"La1": {"Vzz_1e21_V_per_m2": 8.32, "asymmetry": 0.0, "isotope": "139La", "quadrupole_coupling_size_MHz": 41.4, "highest_NQR_line_MHz": 8.88}, "La2": {"Vzz_1e21_V_per_m2": 15.2, "asymmetry": 0.0, "isotope": "139La", "quadrupole_coupling_size_MHz": 75.9, "highest_NQR_line_MHz": 16.3}, "Ni": {"Vzz_1e21_V_per_m2": 1.79, "asymmetry": 0.0, "isotope": "61Ni", "quadrupole_coupling_size_MHz": 7.03, "highest_NQR_line_MHz": 3.51}, "Pt1": {"Vzz_1e21_V_per_m2": -18.6, "asymmetry": 0.95, "Vzz_axis": "at right angles to c"}, "Pt2": {"Vzz_1e21_V_per_m2": -16.5, "asymmetry": 0.0, "Vzz_axis": "along c"}, "Pt3": {"Vzz_1e21_V_per_m2": -20.7, "asymmetry": 0.81, "Vzz_axis": "at right angles to c"}}}, "ground_state": {"method": "r²SCAN", "program": "our DFT code", "energy_above_hull_meV_per_atom": 0, "magnetic_order": "ferromagnetic", "kind_of_order_is_decided_in_this_method": false}, "notes_on_the_results": {"notes": ["By Löwdin's projections in our DFT code, Pt1's d orbitals hold 8.95 electrons, and dxy + dx²−y² − (dxz + dyz)/2 − dz² is +0.15, with z along the axis of Vzz; Pt2's d orbitals hold 8.99 electrons, and dxy + dx²−y² − (dxz + dyz)/2 − dz² is +0.20, with z along the axis of Vzz; Pt3's d orbitals hold 8.97 electrons, and dxy + dx²−y² − (dxz + dyz)/2 − dz² is +0.15, with z along the axis of Vzz. These counts move charge from anions to cations, so they compare only between sites with like neighbours, and to about 0.03 electron. A positive imbalance makes Vzz more positive, but uneven p orbitals, which aren't counted, often outweigh it.", "The gradient at Pt1, Pt2 and Pt3 is what is left of large parts that cancel.", "The gradient at Ni is less sure than the known error says. In our repeats of gradients over 0.3 × 10²¹ V/m² that passed our other checks, our DFT code's and VASP's sizes differed by over a quarter at 17 of 48 sites of Ni, against 4% of the sites of most other elements.", "At La1, La2 and Ni, a coarser mesh of k-points may change the gradient by up to a quarter, or by 0.04 × 10²¹ V/m² where it is small.", "We haven't compared a gradient at Pt1, Pt2 and Pt3 with measurement, so the known error doesn't cover it.", "Where the asymmetry is near 1, Vzz's sign and axis say little.", "The remaining notes are on the crystal's structure and ground state.", "The magnetic order is undecided, since the lowest states are too close to rank with confidence. DFT often gives a metal weak moments that the real one lacks, so this one's may not be real."]}, "run_times": {"this_property": ["Our DFT code, r²SCAN single point with electric field gradients (18 atoms, 720 k-points, spin-polarised): 5.4 min on 16 vCPUs (Intel Xeon).", "Our DFT code, r²SCAN single point with electric field gradients on a coarser k-mesh as a check (18 atoms, 324 k-points, spin-polarised): 3.4 min on 4 vCPUs (Intel Xeon).", "Our DFT code, r²SCAN single point (18 atoms, 324 k-points, spin-polarised): 63 s on 16 vCPUs (Intel Xeon).", "Together these used 2.0 vCPU-hours."]}}